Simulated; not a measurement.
{"formula": "HgInCl", "space_group": "I4/mmm", "property": "orbital make-up of the electronic states", "method": {"name": "r²SCAN+rVV10, with Löwdin's projections of the states", "program": "our DFT code", "known_error": "In our tests on 61 crystals, our DFT code and VASP agreed within 0.05 eV on a centre and 1 point on a share nine times in ten, but another choice of orbitals often changes a share by 10 to 60% of itself, and typically moves a centre by 0.1 eV, or by 0.3 for an early metal's d and 0.7 for a metal's p."}, "notes": ["Our DFT code projects the states on free atoms' orbitals, made orthogonal by Löwdin's method, and our own script averages over energy, so counts and shares are approximate.", "A shell's centre is the mean energy of the middle 80% of its filled states, over all its element's atoms, and its marks are the means around their 10% and 90% points. Its count includes its share of the bonds, so a formally empty shell has one too.", "Energies are from the Fermi level, and states are counted down to −17 eV. A shell may have gaps between its marks, so its centre is a mean and needn't be a level. Weight in a distant band can pull a mark far out, and the centre too.", "Densities of states are of both spins, and are converged to about 5%, except beside narrow peaks and in dips. Those at the Fermi level are averaged over about 0.1 eV, so beside a steep edge they take in its tail.", "These states are calculated without spin–orbit coupling, which would split Hg 5d and In 5p."], "caution": "Some of these results are doubtful; see the notes after them.", "structure": {"cell": {"a": 4.298, "c": 17.833}, "sites": [["Hg", "4c", 0, 0.5, 0], ["In", "4e", 0, 0, 0.1526], ["Cl", "4e", 0, 0, 0.3112]], "relaxed_in": "r²SCAN+rVV10", "starting_structure": "a calculated one from the Alexandria database"}, "values": {"filled_shells": {"Hg 5d": {"electrons_per_atom": 10.0, "centre_eV": -7.32, "lower_mark_eV": -8.0, "upper_mark_eV": -6.7}, "In 5s": {"electrons_per_atom": 1.8, "centre_eV": -4.03, "lower_mark_eV": -7.2, "upper_mark_eV": -1.5}, "In 5p": {"electrons_per_atom": 1.1, "centre_eV": null, "lower_mark_eV": null, "upper_mark_eV": -2.2}, "Cl 3p": {"electrons_per_atom": 5.4, "centre_eV": -4.67, "lower_mark_eV": -6.3, "upper_mark_eV": -3.0}}, "states_at_the_fermi_level_per_eV_per_atom": 0.068, "mean_states_per_eV_per_atom_in_ranges_from_the_fermi_level": {"−1.5 to 0 eV": 0.14, "−0.3 to 0 eV": 0.056, "0 to 0.3 eV": 0.087, "0 to 1.5 eV": 0.31}, "shares_at_the_fermi_level_percent": {"In 5p": 19, "In 5s": 4, "Cl 3p": 4, "Hg 5d": 1, "the rest": 72}, "states_at_the_fermi_level_per_eV_per_atom_of_its_element": {"Hg 5d": 0.002, "In 5s": 0.009, "In 5p": 0.039, "Cl 3p": 0.009}}, "ground_state": {"method": "r²SCAN+rVV10", "program": "our DFT code", "energy_above_hull_meV_per_atom": 33, "magnetic_order": "none"}, "notes_on_the_results": {"notes": ["Part of In 5p lies far down, among the s bands, which pull its lower mark down to −14.4 eV, and can pull its centre too, which comes out at −5.61 eV, so neither is given as a value.", "Within 1.5 eV of the Fermi level the density of states, per eV and atom and averaged over about 0.1 eV, is highest (0.50) at the upper end of that range. Within 1.5 eV of the Fermi level it is lowest (0.032) at −0.60 eV.", "The rest of the states lies in shells that aren't named, such as most elements' outer s, or in no orbital, as between the atoms. At the Fermi level it is so large that the named shells are a poor description. Most metals' empty p shells aren't projected on, so their neighbours' counts and shares take in part of that weight.", "The remaining notes are on the crystal's structure and ground state.", "The crystal's relaxation began in space group C2/m with 6 atoms in the primitive cell, and ended within 0.03 Å of the higher symmetry of space group I4/mmm."]}, "run_times": {"this_property": ["Our DFT code, r²SCAN+rVV10 single point with density of states (6 atoms, 324 k-points, 2,048-point k-mesh for the density of states): 30 s on 16 vCPUs (Intel Xeon)."]}}